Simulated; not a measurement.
{"fragment": "NO", "formula": "NO", "covered_by": "cymene*, 1 in the cell, or 0.6 a nm²", "abbreviations": {"cymene": "p-cymene, C10H14"}, "face": "Ru(0001)", "about": "Part of a network of reactions for the thermal atomic layer deposition of Ru on itself. The slab was cut from the crystal at rev-vdW-DF2's lattice (a = 2.711, c = 4.276 Å), and is 6.4 Å thick, with its lowest 50% of atoms held. In rev-vdW-DF2's tests of this slab with Cl, CO and an adatom, a finer k-mesh than the energies' moved an energy of adsorption by up to 0.01 eV (0.5%), a wider cell (where the site was the same) by 0.01 eV (0.6%), and more held layers by 0.07 eV (3.3%), where the percentages are of those energies' mean size.", "method": "Plane-wave PAW DFT in our DFT code. rev-vdW-DF2 made the structures and vibrations, from starts that learned potentials proposed, and r²SCAN+rVV10, optB88-vdW and RPBE are single points on those structures. optB88-vdW is close kin to rev-vdW-DF2, so their agreement shows little. RPBE has no dispersion, so it binds large fragments too weakly, to the slab and to each other. A star marks what is adsorbed. Energies are electronic, with no zero-point energy unless they say so. PET-MAD ran with D3 dispersion. The slab is Ru100, with its lowest 50 atoms held, in a cell of 1.59 nm² by 25 Å, with a dipole correction. Its k-mesh is 2×2 shifted for structures and 3×3 shifted for energies, which are extrapolated from a Gaussian smearing of 0.2 eV. Each energy had a search for lower electronic states. rev-vdW-DF2's also tested for a magnet, and the other methods have spin only where it found one. In a bond or a structure the slab's atoms are marked (s) and the layer's (l), and z is from the slab's highest atom under the layer alone. Atoms count as bonded within 1.22 times the sum of their covalent radii plus 0.1 Å, and hollows of different stacking aren't told apart. Wavenumbers are with the slab held still, so by the reduced mass the stretch of a bond to one of its atoms is too low, by up to about half where that atom is much the lighter. The layer is held still too, so the stretch of a heavy atom's bond to one of its light atoms can be several times too low. The layer's copies are spectators, and whatever the equation names is added to them. Every structure has that same count, which stay whole on the slab but are arranged anew, and its energy is taken against the layer alone, as its own search arranged it, which needn't be the lowest way. What is added can squeeze the spectators into the rest of a small cell, which can cost more than on a wide face at this coverage. Only a metal atom that is added, bare or in a complex, may bond to spectators, and not if one of its ligands is their like. Any other bond to one counts as another species, and so as another step. Whether such a layer would form, or last at a process's temperature, isn't tested here.", "the_layer_alone_in_rev-vdW-DF2": {"copies_by_their_bonds": {"C to 1 Ru (×5); H to 1 Ru": 1}}, "known_errors": ["Against 9 binding energies of H, O and small molecules on Ru, Rh and Ir, derived from measurements, the mean absolute error was 0.33 eV (29% of the mean size) in rev-vdW-DF2, 0.49 (43%) in r²SCAN+rVV10, 0.33 (29%) in optB88-vdW and 0.29 (25%) in RPBE. In rev-vdW-DF2, all of them were too strong. RPBE's error is mostly that of NH₃ and two alkanes, which it binds too weakly or not at all. In rev-vdW-DF2, 7 differences between them of over 0.2 eV (0.61 on average) were 25% off, and 100% had the right sign. So rev-vdW-DF2 missed our pass mark (0.2 eV and 25%, with differences under 50% off and 85% right in sign). Trends between faces are barely tested. No measured case had a halogen, a precursor or a large ligand, or was on Mo or a compound.", "That check is of clean faces. Among spectators only two values were checked, water's binding among O on Ru and CO's barrier to burning among O on Rh (with 0.44 of a layer, against the measured 0.5), and the mean absolute error was 0.18 eV (20% of the mean size) in rev-vdW-DF2, 0.33 (37%) in r²SCAN+rVV10, 0.18 (21%) in optB88-vdW and 0.27 (30%) in RPBE. These are too few for a pass.", "A lower arrangement may exist. A fragment that is no step's reactant has seldom had such a start.", "Of 161 random states and tops on covered faces, a search twice as long from another seed found one lower by over 0.1 eV for 29 (18%), by 1.12 eV at most, and only a higher one for 25. It found one for 1 of the 2 that had none.", "In 14 random cases with no spin in the narrower cells, VASP's r²SCAN+rVV10 gave the saddles' heights over their two ends within 0.008 eV of this program's on average (1.0% of their mean size), and 0.04 eV at worst."], "search": "The learned potential PET-MAD relaxed 73 starts, and then 32 changes to the lowest. Some were set aside, as it bonded to a spectator (7 starts). Another learned potential relaxed the lowest again. DFT relaxed 4 of the proposed structures.", "reaction": "NO(g) → NO*", "its_energy_eV": {"covered": {"rev-vdW-DF2": -2.98, "r²SCAN+rVV10": -3.01, "optB88-vdW": -2.93, "RPBE": -2.27, "range": "0.74 eV, 26% of their mean size (0.08 eV without RPBE)", "signs": "agree"}, "clean": {"rev-vdW-DF2": -2.86, "r²SCAN+rVV10": -2.9, "optB88-vdW": -2.79, "RPBE": -2.18}}, "rise_from_the_clean_face_eV": {"rev-vdW-DF2": -0.12, "r²SCAN+rVV10": -0.12, "optB88-vdW": -0.13, "RPBE": -0.09, "range": "0.04 eV, 35% of their mean size (0.01 eV without RPBE)", "signs": "agree"}, "in_rev-vdW-DF2": {"bonded": "N to 3 Ru", "bonded_on_the_clean_face": "N to 3 Ru", "bonds_to_the_slab_Å": {"N1–Ru(s)": [2.03, 2.03, 2.04]}, "own_bonds_Å": {"N1–O2": 1.24}, "bader_charge_e": -0.73, "bader_charges_e": {"N1": -0.27, "O2": -0.46}, "work_function_eV": {"the_layer_alone": 4.25, "with_it": 4.44}, "wavenumbers_cm-1": "145 147 336 404 411 1354", "to_the_nearest_spectators_Å": ["O2–H(l) 2.92"], "structure_Å": "N1 0.00 0.00 1.25; O2 0.01 0.02 2.48; Ru(s) -1.41 -0.81 0.02; Ru(s) 1.41 -0.82 0.02; Ru(s) -0.01 1.60 0.01; H(l) 0.07 2.72 3.62"}, "notes": ["Some of the clean face's values are from a cell of another width."], "run_times": ["a search for a fragment's layers with the learned potential PET-MAD (244 atoms): 3,726 s on 16 vCPUs (AMD EPYC).", "anneals by molecular dynamics, and relaxations with a learned potential, and not DFT (124 atoms): 136 s on one shared H100.", "relaxations with a learned potential, and not DFT, 2 runs (124 to 126 atoms): 2 to 5 s each on one shared H100.", "rev-vdW-DF2 relaxation of a slab in our DFT code, 9 runs (124 to 126 atoms): 252 to 618 s each on 16 vCPUs (AMD EPYC).", "a run of our DFT code that needed more memory (124 atoms): 637 s on 16 vCPUs (AMD EPYC).", "rev-vdW-DF2 single point on a slab in our DFT code, with a search for lower electronic states (124 atoms): 344 s on 32 vCPUs (AMD EPYC).", "a search for a fragment's poses with the learned potential PET-MAD (102 atoms): 141 s on 16 vCPUs (Intel Xeon).", "a search for a fragment's poses among spectators with the learned potential PET-MAD (126 atoms): 550 s on 16 vCPUs (AMD EPYC).", "r²SCAN+rVV10 single point on a slab in our DFT code, with a search for lower electronic states, 2 runs (124 to 126 atoms): 345 to 439 s each on 16 vCPUs (AMD EPYC).", "optB88-vdW single point on a slab in our DFT code, with a search for lower electronic states, 2 runs (124 to 126 atoms): 95 to 136 s each on 16 vCPUs (AMD EPYC).", "RPBE single point on a slab in our DFT code, with a search for lower electronic states, 2 runs (124 to 126 atoms): 77 to 86 s each on 16 vCPUs (AMD EPYC).", "rev-vdW-DF2 single point on a slab in our DFT code, with a search for lower electronic states, 2 runs (124 to 126 atoms): 85 to 2,296 s each on 16 vCPUs (AMD EPYC, Intel Xeon).", "rev-vdW-DF2 force constants of an adsorbate by finite differences in our DFT code (126 atoms): 514 s on 16 vCPUs (AMD EPYC)."]}